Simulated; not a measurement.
{"formula": "RbAgC2", "space_group": "P4/mmm", "property": "spin–orbit splittings at the band edges", "method": {"name": "r²SCAN with spin–orbit coupling", "program": "dft", "known_error": "In our tests on 11 semiconductors with no atom heavier than tellurium, r²SCAN's split-off energies were typically 5% under the measured ones (in Carrier and Wei, arXiv:cond-mat/0403409), while its gaps are usually too narrow, and its spin splittings have had only one test against measurement (Sakano et al., arXiv:1205.3005)."}, "notes": ["The bands, and so the gap, were made self-consistent with spin–orbit coupling, with no atom moved.", "The crystal has an inversion, which with time reversal keeps every level twofold, so no band's spins are split.", "The remaining notes are on the crystal's structure and ground state.", "In an intermetallic compound, boride, carbide or silicide of a transition metal, the gap in r²SCAN can be too wide as well as too narrow."], "structure": {"cell": {"a": 4.497, "c": 5.293}, "sites": [["Rb", "1a", 0, 0, 0], ["Ag", "1d", 0.5, 0.5, 0.5], ["C", "2h", 0.5, 0.5, 0.1171]], "relaxed_in": "r²SCAN", "starting_structure": "a calculated one from the Materials Cloud three-dimensional crystals database, as copied in the data set Massive Atomic Diversity"}, "values": {"r²SCAN_gap_without_the_coupling_eV": 2.81, "r²SCAN_gap_with_the_coupling_eV": 2.72, "valence_top_at": "Z", "conduction_bottom_at": "A", "valence_spin_splitting_meV": 0, "valence_spin_splitting_coefficient_α_eV_Å": 0, "conduction_spin_splitting_meV": 0, "conduction_spin_splitting_coefficient_α_eV_Å": 0}, "ground_state": {"method": "r²SCAN", "program": "dft", "energy_above_hull_meV_per_atom": 359, "magnetic_order": "none"}, "notes_on_the_results": {"notes": ["Without the coupling, neither edge is a threefold level that lies clear of the other bands, so no split-off energy is given."]}, "run_times": {"this_property": ["r²SCAN+SOC single point with band energies (4 atoms, 5×5×5 k-mesh, with a search for the band edges over many further k-points): 7 s on 16 vCPUs (AMD EPYC)."]}}